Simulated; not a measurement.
{"formula": "Ca4Sb2Te", "space_group": "I-42d", "property": "band gap under pressure", "method": {"name": "r²SCAN+rVV10, from cells of slightly less and more volume with the shape and atoms relaxed, at 0 K", "program": "dft", "known_error": "In our tests of r²SCAN on nine mostly stiff crystals without moments, the gap's dE/d ln V was on average 1.0 eV from the measured one and its dE/dP 7 meV per GPa, though a soft crystal's error per GPa can be many times that."}, "notes": ["The slopes leave out spin–orbit coupling, which can change them.", "The remaining notes are on the crystal's structure and ground state.", "The gap in r²SCAN+rVV10 is typically 20 to 30% too narrow, by our tests.", "With spin–orbit coupling a gap in r²SCAN+rVV10 is usually too narrow, so it needn't be nearer the real one than the gap without."], "values": {"gap_slope_with_pressure_meV_per_GPa": -30.7, "gap_slope_with_log_volume_eV": 1.3, "least_direct_gap_slope_with_log_volume_eV": 1.39, "hydrostatic_bulk_modulus_GPa": 42.4}, "structure": {"cell": {"a": 9.439, "c": 9.434}, "sites": [["Ca", "16e", 0.0753, 0.1745, 0.3075], ["Sb", "8d", 0.3686, 0.25, 0.125], ["Te", "4a", 0, 0, 0]], "relaxed_in": "r²SCAN+rVV10", "starting_structure": "a calculated one from the Alexandria database"}, "ground_state": {"method": "r²SCAN+rVV10", "program": "dft", "energy_above_hull_meV_per_atom": 0, "band_gap_eV": 1.57, "band_gap_with_spin_orbit_eV": 1.38, "magnetic_order": "none"}, "notes_on_the_results": {"notes": ["With 2% less and more volume (steps of 0.02 in ln V), and the shape and atoms relaxed, the pressure changes by +0.88 and −0.81 GPa, which is a bulk modulus of 42.4 GPa. Each 1% of volume changes a by 0.33% and c by 0.35%.", "The r²SCAN+rVV10 gap changes by −27 meV when squeezed and by +25 meV when stretched, so dE/d ln V is 1.30 eV and dE/dP is −30.7 meV per GPa.", "The least direct gap changes by −29 meV when squeezed and by +27 meV when stretched, so its dE/d ln V is 1.39 eV and its dE/dP is −32.7 meV per GPa."]}, "run_times": {"this_property": ["r²SCAN+rVV10 relaxation in a fixed cell, 5 runs (14 atoms, 5×5×5 k-mesh): from 12 s (1 step) to 25 s (3 steps) on 16 vCPUs (AMD EPYC), summing to 85 s.", "r²SCAN+rVV10 single point with band energies, 3 runs (14 atoms, 3×3×3 k-mesh, bands at 30 k-points): 13 to 14 s each on 16 vCPUs (AMD EPYC), summing to 41 s.", "Together these used 34 vCPU-minutes."]}}